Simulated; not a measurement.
{"formula": "La3FeSiS7", "space_group": "P6_3", "property": "electric field gradients and quadrupole couplings", "method": {"name": "r²SCAN", "program": "dft", "known_error": "In our tests on 74 crystals, none a known magnet or with a U, 83 quadrupole couplings lay typically 10% from the measured ones, but small ones can be far off, and in four salts with nearly degenerate d orbitals Fe's Mössbauer splittings were mostly 1.6 to 3 times too large."}, "notes": ["The gradients are for atoms at rest. Vzz is the tensor's principal value of largest size. A coupling is the size of eQVzz/h, for the isotope's tabulated quadrupole moment Q (Stone, IAEA, INDC(NDS)-0833, 2021). A site's number counts its element's sites in the structure's order.", "The gradients are those of the magnetic state, whose order, uneven filling of the orbitals or slight distortion can give a site a gradient or an asymmetry that the structure's symmetry forbids. Where it makes a site's atoms differ, the largest is given. An NQR line leaves out the hyperfine field of that order, which would split it.", "The remaining notes are on the crystal's structure and ground state.", "r²SCAN can choose the wrong magnetic order, or give one to a crystal that really has none."], "caution": "Some of these results are doubtful; see the notes after them.", "values": {"sites": {"La": {"Vzz_1e21_V_per_m2": -10.1, "asymmetry": 0.88, "Vzz_axis": "at 43° to its shortest bond (to S)", "isotope": "139La", "quadrupole_coupling_size_MHz": 50.3, "highest_NQR_line_MHz": 9.88}, "Fe": {"Vzz_1e21_V_per_m2": 7.07, "asymmetry": 0.0}, "Si": {"Vzz_1e21_V_per_m2": -0.81, "asymmetry": 0.0}, "S1": {"Vzz_1e21_V_per_m2": 9.51, "asymmetry": 0.0, "isotope": "33S", "quadrupole_coupling_size_MHz": 16.0, "highest_NQR_line_MHz": 7.98}, "S2": {"Vzz_1e21_V_per_m2": -3.49, "asymmetry": 0.08, "isotope": "33S", "quadrupole_coupling_size_MHz": 5.86, "highest_NQR_line_MHz": 2.93}, "S3": {"Vzz_1e21_V_per_m2": 9.96, "asymmetry": 0.1, "isotope": "33S", "quadrupole_coupling_size_MHz": 16.7, "highest_NQR_line_MHz": 8.37}}}, "structure": {"cell": {"a": 10.297, "c": 5.836}, "sites": [["La", "6c", 0.1264, 0.3563, 0], ["Fe", "2a", 0, 0, 0.2406], ["Si", "2b", "1/3", "2/3", 0.5826], ["S", "2b", "1/3", "2/3", 0.2226], ["S", "6c", 0.0841, 0.2376, 0.4753], ["S", "6c", 0.1144, 0.5883, 0.7199]], "relaxed_in": "r²SCAN", "starting_structure": "a calculated one from the Materials Project"}, "ground_state": {"method": "r²SCAN", "program": "dft", "energy_above_hull_meV_per_atom": 44, "magnetic_order": "antiferromagnetic"}, "notes_on_the_results": {"notes": ["Where the asymmetry is near 1, Vzz's sign and axis say little.", "The remaining notes are on the crystal's structure and ground state.", "Started from a learned potential's guess instead, DFT relaxes the crystal into another form, with space group P1 and 22.71 Å³ per atom, which is 7 meV per atom lower, and which the energy above the hull doesn't count.", "Without a U, the gap in r²SCAN of a compound with moments on an open d shell can be several times too narrow."]}, "run_times": {"this_property": ["r²SCAN single point with electric field gradients (24 atoms, 112 k-points, spin-polarised): 54 s on 16 vCPUs (AMD EPYC)."]}}